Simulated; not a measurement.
{"formula": "ZrGeTe4", "space_group": "Cmc2_1", "property": "an insulator's quasiparticle gap, with spin–orbit coupling", "method": {"name": "G₀W₀ with spin–orbit coupling, starting from the crystal as relaxed in r²SCAN+rVV10", "program": "dft", "run_in": "G₀W₀ with spin–orbit coupling", "as_run": ["G₀W₀ from r²SCAN, by the DFT code, on the structure that r²SCAN+rVV10 relaxed in the DFT code, with the screening's full dependence on frequency and without phonons. Each band edge is then moved as spin–orbit coupling moves it in r²SCAN."], "by_quantity": ["band gap, least direct gap: G₀W₀ from r²SCAN, plus r²SCAN's shift by spin–orbit coupling"], "in_general": "One step of many-body perturbation theory corrects the band edges, usually r²SCAN's. With elements beyond Ni, each then moves as spin–orbit coupling moves it in r²SCAN. Excitons and phonons are left out. On 23 heavy-atom crystals it missed measured gaps by 0.2 eV on average and 0.9 at worst, mostly too wide. Beyond those, CsF's was 0.8 too narrow. Copper's filled d levels make gaps about 1 eV too narrow, probably partly because our basis is incomplete. The DFT code calculates the quasiparticle levels, and r²SCAN's with and without the coupling. Our own scripts extrapolate the first in plane waves and k-points, interpolate them onto the crystal's denser bands, and add the coupling's effect.", "caveats": ["No parameter was fitted to measurement, but r²SCAN is G₀W₀'s usual start here because it came nearest to measured gaps in tests, which may have included this crystal."]}, "notes": ["G₀W₀ from r²SCAN, by the DFT code, on the structure that r²SCAN+rVV10 relaxed in the DFT code, with the screening's full dependence on frequency and without phonons. Each band edge is then moved as spin–orbit coupling moves it in r²SCAN."], "caution": "Some of these results are doubtful; see the notes after them.", "structure": {"cell": {"a": 4.007, "b": 16.194, "c": 11.078}, "sites": [["Zr", "4a", 0, 0.1529, 0], ["Ge", "4a", 0, 0.2716, 0.1911], ["Te", "4a", 0, 0.1208, 0.7264], ["Te", "4a", 0, 0.2217, 0.4233], ["Te", "4a", 0, 0.3994, 0.6859], ["Te", "4a", 0, 0.4815, 0.4698]], "relaxed_in": "r²SCAN+rVV10", "starting_structure": "a measured one from the Crystallography Open Database"}, "values": {"band_gap_by_G₀W₀_plus_r²SCAN's_shift_by_spin–orbit_coupling_in_eV": 0.68, "least_direct_gap_by_G₀W₀_plus_r²SCAN's_shift_by_spin–orbit_coupling_in_eV": 0.79, "excess_of_the_least_direct_gap_over_the_band_gap_by_G₀W₀_plus_r²SCAN's_shift_by_spin–orbit_coupling_in_eV": 0.11}, "notes_on_the_results": {"notes": ["Band gap in G₀W₀, with spin–orbit coupling: 0.68 eV, indirect, from the zone-boundary point k = (0, 1, 0) to the zone-boundary point k = (0, 0, 0.5). The least direct gap is 0.79 eV, at the zone-boundary point k = (0, 1, 0). Here k is in the reciprocal axes of the conventional cell. Without the coupling the band gap is 0.78 eV. The steps and the error that follow are of that gap.", "In r²SCAN without rVV10, G₀W₀'s two edge states lie 0.47 eV apart. With bare exact exchange in place of r²SCAN's exchange and correlation they would lie 5.1 eV apart, so screening takes back 4.3 eV. The quasiparticles' weights Z are 0.75 at the top and 0.74 at the bottom.", "Convergence: 20 k-points, with the screening and the empty bands cut off at 100 eV, give an unconverged 0.75 eV. Extrapolating the mesh, from 10 and 20 points, changes that by −0.02 eV. Extrapolating the basis, by runs with harder PAW files and cutoffs of up to 260 eV on a coarser mesh, and by a remainder that is fitted to higher cutoffs in small cells, changes it by +0.05 eV. An edge lies between the mesh's points, where the correction is interpolated. The numerical error is about ±0.06 eV, mostly from the basis."], "on_the_method": {"caveats": ["An edge lies between the mesh's points, where the correction is interpolated. The numerical error is about ±0.06 eV, mostly from the basis."], "uncertainty_of_the_calculation": {"band gap": "0.06 eV"}}}, "run_times": {"this_calculation": ["G₀W₀@r²SCAN quasiparticle energies with their ground state, 3 runs (12 atoms): from 47 s (3 k-points, 906 bands, 100 eV screening cutoff) to 2.8 min (10 k-points, 906 bands, 100 eV screening cutoff) on 4 vCPUs (Intel Xeon), summing to 5.2 min.", "G₀W₀@r²SCAN quasiparticle energies with their ground state, 2 runs (12 atoms): 77 s (3 k-points, 1,820 bands, 165 eV screening cutoff) and 86 s (20 k-points, 906 bands, 100 eV screening cutoff) on 16 vCPUs (AMD EPYC).", "G₀W₀@r²SCAN quasiparticle energies with their ground state (12 atoms, 3 k-points, 3,512 bands, 260 eV screening cutoff): 2.8 min on 60 vCPUs (AMD EPYC).", "r²SCAN+rVV10 single point with band energies, 2 runs (12 atoms, 81 k-points): 18 s (bands at 10 k-points) and 25 s (bands at 2 k-points) on 4 vCPUs.", "r²SCAN single point, 2 runs (12 atoms): 9 s (24 k-points) and 18 s (120 k-points) on 4 vCPUs (AMD EPYC).", "r²SCAN single point with band energies (12 atoms, 81 k-points, bands at 100 k-points): 24 s on 16 vCPUs (AMD EPYC).", "r²SCAN single point with band energies, 2 runs (12 atoms, 81 k-points): 25 s (bands at 2 k-points) and 30 s (bands at 18 k-points) on 4 vCPUs.", "r²SCAN+SOC single point with band energies (12 atoms, 81 k-points, with a search for the band edges over many further k-points): 33 s on 16 vCPUs (AMD EPYC).", "Together these used 4.3 vCPU-hours."]}}